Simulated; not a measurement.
{"formula": "Cu10Te4S13", "space_group": "Cm", "property": "point defect", "of": {"defect": "Sb on Te's site", "site": ["Te", "2a", 0.2112, 0, 0.5283]}, "method": {"name": "r²SCAN supercell at one k-point, searched from several starting structures in PBEsol, corrected for its size, and set against HSE06's band edges", "program": "VASP 6.6.1, with our DFT code for the band edges and the permittivity, and pydefect 0.10.1 for the correction"}, "notes": ["Only the nearest neighbours are listed, so longer bonds may be left out.", "The remaining notes are on the crystal's structure and ground state.", "r²SCAN puts Cu's and Ag's filled d levels too high, so such a compound's gap is typically 0.6 to 1.1 eV too narrow, and can close."], "values": {"host_band_gap_eV": 1.25, "stable_charges": [0, -1], "transition_levels": [{"charges": "0/-1", "above_valence_band_eV": 0.07, "below_conduction_band_eV": 1.18, "kind": "shallow acceptor"}], "formation_energy_with_fermi_level_at_valence_band_top_eV": {"+1": 0.99, "0": 0.75, "-1": 0.82}, "formation_energy_with_fermi_level_in_mid_gap_eV": 0.19, "growth_for_these_energies": {"favours_the_defect": "most", "chemical_potentials_from_elements_at_0_K_eV": {"Sb": -0.85, "Te": 0.0}, "in_equilibrium_with": ["the phases into which the crystal would decompose, in its place", "elemental S", "elemental Te", "solid CuS from our own calculations", "solid Cu₉Sb₄S₁₂ (structure by analogy)"]}}, "structure": {"cell": {"a": 10.142, "b": 14.619, "c": 8.914, "beta": 124.49}, "sites": [["Cu", "2a", 0, 0, 0], ["Cu", "2a", 0.4311, 0, 0.9897], ["Cu", "4b", 0.0952, 0.3742, 0.7456], ["Cu", "4b", 0.2147, 0.2545, 0.4976], ["Cu", "4b", 0.3305, 0.1098, 0.2265], ["Cu", "4b", 0.3356, 0.3747, 0.2451], ["Te", "2a", 0.2112, 0, 0.5283], ["Te", "2a", 0.6991, 0, 0.4696], ["Te", "4b", 0.4698, 0.2646, 0.9831], ["S", "2a", 0.2286, 0, 0.02], ["S", "2a", 0.7419, 0, 0.7711], ["S", "2a", 0.9631, 0, 0.2229], ["S", "4b", 0.0781, 0.3867, 0.9921], ["S", "4b", 0.1995, 0.2363, 0.7438], ["S", "4b", 0.3419, 0.1263, 0.4807], ["S", "4b", 0.3693, 0.3747, 0.5203], ["S", "4b", 0.453, 0.2401, 0.2453]], "relaxed_in": "r²SCAN", "starting_structure": "a calculated one from the Open Quantum Materials Database"}, "ground_state": {"method": "r²SCAN", "program": "our DFT code", "energy_above_hull_meV_per_atom": 19, "magnetic_order": "none"}, "notes_on_the_results": {"notes": ["Charges from +1 to −1 were calculated, in a supercell of 54 atoms whose images lie 10.1 Å apart. There, at one mean-value k-point, away from Γ, VASP relaxed eleven defect structures with PBEsol, and then, with r²SCAN, the best at each charge that the defect held. A relaxation stops, often at its first step in the second functional, once it is predicted to gain under 4 meV more in the first or 8 meV in the second, and that gain is counted. One that runs out of steps may have up to 50 meV left. The size correction (after Kumagai and Oba) uses a static permittivity of 12.5 to 13.7 by axis. Of three sites it is on the one that is lowest at a charge of −1, by 0.08 and 0.13 eV in PBEsol. Its other charges were started only there, and on another site its levels may differ.", "Aligned by the mean electrostatic potential, HSE06's valence-band top lies 0.63 eV below r²SCAN's, and its conduction-band bottom 0.03 eV above r²SCAN's, whose gap is 0.58 eV with the supercell's settings. These values leave out spin–orbit coupling, which narrows the ground state's gap by 0.02 eV. Unless it is said below, a deep level stays put while those edges move, so its depth changes by that edge's shift.", "The level (0/−1) is shallow: no deeper state of its hole was found by a search that began in PBEsol, and a hydrogen-like model with a calculated band mass of 0.87 free-electron masses binds it by roughly 0.067 eV. No positive state was found to be stable in the gap (though the crossing (+1/−1) lies only 0.09 eV inside the valence band).", "At a charge of −1, it has 3 S at 2.46 Å, where Te had 3 S at 2.45 Å.", "At a charge of +1 it or the atoms near it can rearrange, but the best such structure that was found misses being stable by 0.24 eV where it comes nearest: it has 3 S at 2.43 to 2.56 Å, where Te had 3 S at 2.45 Å, and lies 0.5 Å off the site, and 2 S atoms have moved 0.8 Å off their sites, and two S have formed a bond of 2.22 Å.", "These energies put the crystal 19 meV per atom above its competing phases of other formulas, which is within the functional's error, so it is taken as level with them, which narrows the chemical potentials' range or fixes them.", "With the Fermi level less than 0.43 eV below the conduction-band bottom its energy is below zero, so it would form until it had pushed the Fermi level back."], "on_the_method": {"known_error": "Twenty donors' levels were 0.15 eV from measured ones on average, but the seven deeper than 0.1 eV were 0.4 off and the worst 1.4; formation energies were 0.5 eV off for Schottky and Frenkel pairs, nearly all in halides, and a like calculation of neutral oxygen vacancies was 0.8 eV off."}}, "run_times": {"this_property": ["Our DFT code, HSE06 single point with band energies (27 atoms, 3×3×3 k-mesh, bands at 5 k-points): 6.3 min on 32 vCPUs (AMD EPYC).", "Our DFT code, r²SCAN single point with band energies (27 atoms, 32 k-points, bands at 4 k-points): 13 s on 16 vCPUs (AMD EPYC).", "Our DFT code, r²SCAN DFPT Γ-point phonons, permittivity and Born charges with their ground state (27 atoms, 45 k-points, 135-point k-mesh for the density and further k-points of its own for the field's response): 14 min on 16 vCPUs (AMD EPYC).", "pydefect, finite-size charge corrections, 10 runs: 2 to 3 s each on 4 vCPUs (AMD EPYC), summing to 22 s.", "Its runs, timed or not, include those on the perfect crystal, and any on an element, but not those behind its hull of competing phases."]}}